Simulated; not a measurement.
{"formula": "MgFe3P2", "space_group": "C2/m", "property": "relaxed structure and formation energy", "method": {"name": "r²SCAN", "program": "dft", "known_error": "On magnetic metals in our tests, it missed measured formation enthalpies by 0.08 eV per atom and volumes by 2% on average. Its competing phases and elements may have used any of our builds. Put on one zero, their energies agreed within 0.13 meV per atom in nine of ten, but about one magnetic run in fifty ended in another state."}, "notes": ["A learned potential took the relaxation's first steps, and DFT finished it. No distortion of lower symmetry was looked for, except any that an order of spins or orbitals brings, so the crystal may be unstable against one.", "The hull is built from a list of measured and predicted phases of these elements, in the same method. Most of those were relaxed by a learned potential and then loosely by DFT, which in a few left the potential's cell as it was.", "In our tests the cohesive energies of 22 transition metals missed by 0.4 eV per atom on average, and a compound carries its elements' errors in proportion.", "The states at the Fermi level are averaged over about 0.1 eV.", "A label such as Mg1 counts that element's sites, in the structure's order.", "The formation energy is relative to hcp Mg, ferromagnetic bcc Fe and black P (measured enthalpies usually start from red P or else from white P, which lies higher).", "Our list of phases has no other structure of this formula, so none was compared.", "r²SCAN puts the magnetic metals Cr, Fe and Co too low in energy beside many of their compounds, so one that has been made can seem unstable, most of all where that element is among its competing phases. In our tests, the formation energies of CoSb, Co₂P, Zr₂Co, HfCo₂, FeGe, FeSi and Cr₃Si lay about 0.1 to 0.2 eV per atom above measured ones, but those of Pt's alloys with Cr or Fe (CrPt₃, FePt, FePt₃ and Fe₃Pt) lay about as far below.", "In square sheets of Fe in tetrahedra, r²SCAN gives moments that are too large, and often a gap. Real crystals with such sheets are mostly metals, with smaller moments or, as in FeSe and LiFeAs, no magnetic order.", "r²SCAN can give a metal moments that are too large, or that the real one lacks, and can choose the wrong order."], "caution": "Some of these results are doubtful; see the notes after them.", "structure": {"cell": {"a": 14.656, "b": 3.665, "c": 8.957, "beta": 104.17}, "sites": [["Mg", "2a", 0, 0, 0], ["Mg", "4i", 0.161, 0, 0.7015], ["Fe", "2d", 0, 0.5, 0.5], ["Fe", "4i", 0.0387, 0, 0.3524], ["Fe", "4i", 0.213, 0, 0.3947], ["Fe", "4i", 0.3177, 0, 0.0228], ["Fe", "4i", 0.3806, 0, 0.7944], ["P", "4i", 0.1995, 0, 0.1473], ["P", "4i", 0.353, 0, 0.5358], ["P", "4i", 0.459, 0, 0.2086]], "relaxed_in": "r²SCAN", "before_relaxation": {"source": "a calculated one from the Alexandria database", "space_group": "C2/m", "cell": {"a": 14.582, "b": 3.621, "c": 8.962, "beta": 105.87}, "sites": [["Mg", "2a", 0, 0, 0], ["Mg", "4i", 0.1626, 0, 0.7008], ["Fe", "2d", 0, 0.5, 0.5], ["Fe", "4i", 0.0356, 0, 0.3456], ["Fe", "4i", 0.2138, 0, 0.3929], ["Fe", "4i", 0.3148, 0, 0.0253], ["Fe", "4i", 0.3838, 0, 0.7982], ["P", "4i", 0.1939, 0, 0.1413], ["P", "4i", 0.3564, 0, 0.5438], ["P", "4i", 0.4598, 0, 0.2103]]}}, "values": {"formation_energy_eV_per_atom": -0.368, "energy_above_hull_meV_per_atom": 83, "cohesive_energy_eV_per_atom": 4.11, "band_gap_eV": 0.0, "states_at_fermi_level_per_eV_per_atom": 0.35, "unenhanced_sommerfeld_coefficient_mJ_per_K2_per_mol_of_atoms": 0.83, "density_g_per_cm3": 5.42, "volume_Å3_per_atom": 12.96, "magnetic_order": "ferrimagnetic", "kind_of_order_is_decided_in_this_method": true, "net_moment_μB_per_formula_unit": 0.09, "dimensions_of_bonding": 3, "is_polar": false, "nearest_neighbours_Å": {"Fe–P": 2.13, "Mg–P": 2.78}, "neighbours": {"Mg1": "6 P (4 at 2.79 and 2 at 2.90 Å) and 6 Fe (4 at 2.87 and 2 at 3.07 Å) [MgP₆ octahedron, angles 82 to 98°]", "Mg2": "6 P (2 at 2.78, 2 at 2.79 and 2 at 2.83 Å) and 3 Fe (1 at 2.85 and 2 at 2.88 Å) [MgP₆ trigonal prism]", "Fe1": "4 P (2 at 2.25 and 2 at 2.53 Å) and 4 Fe at 2.41 Å", "Fe2": "4 P (2 at 2.38 and 2 at 2.47 Å), 5 Fe (2 at 2.41, 1 at 2.49 and 2 at 2.69 Å) and 2 Mg at 2.85 and 3.07 Å", "Fe3": "4 P (1 at 2.13, 1 at 2.18 and 2 at 2.23 Å) and 5 Fe (1 at 2.49, 2 at 2.64 and 2 at 2.66 Å) [FeP₄ tetrahedron, angles 105 to 116°]", "Fe4": "4 P (1 at 2.28, 1 at 2.32 and 2 at 2.36 Å) and 3 Fe (1 at 2.44 and 2 at 2.66 Å) [FeP₄ tetrahedron, angles 102 to 114°]", "Fe5": "4 P (1 at 2.25, 2 at 2.30 and 1 at 2.36 Å), 5 Fe (1 at 2.44, 2 at 2.64 and 2 at 2.69 Å) and 2 Mg at 2.87 Å", "P1": "6 Fe at 2.18 to 2.36 Å and 3 Mg (2 at 2.83 and 1 at 2.90 Å)", "P2": "7 Fe at 2.13 to 2.47 Å and 2 Mg at 2.78 Å", "P3": "5 Fe at 2.32 to 2.53 Å and 4 Mg at 2.79 Å"}, "shortest_distances_of_other_pairs_Å": {"Mg–Mg": 3.67}, "lowest_mixture_of_other_formulas": [{"formula": "Fe3P", "space_group": "I-4", "share_of_atoms": 0.556, "formation_energy_eV_per_atom": -0.264, "structure_is_from": "the Materials Project"}, {"formula": "Mg3P2", "space_group": "Ia-3", "share_of_atoms": 0.278, "formation_energy_eV_per_atom": -0.824, "structure_is_from": "the Materials Project"}, {"formula": "FeP", "space_group": "Pnma", "share_of_atoms": 0.167, "formation_energy_eV_per_atom": -0.45, "structure_is_from": "the Materials Project"}], "energy_above_that_mixture_meV_per_atom": 83}, "notes_on_the_results": {"notes": ["Through its 6 P, Mg1 shares edges with 4 Mg and 10 Fe, and corners with 8 Mg (Mg–P–Mg 138 to 152°) and 12 Fe. Through its 6 P, Mg2 shares faces with 2 Mg, edges with 1 Mg and 11 Fe, and corners with 4 Mg (Mg–P–Mg 138 to 152°) and 14 Fe. Through its 4 P, each Fe shares edges with 3 to 5 Mg and 3 to 7 Fe, and corners with 3 to 6 Mg and 6 to 13 Fe (Fe–P–Fe 102 to 142°).", "Against the structure on which the magnetic orders were first compared, the lowest one's relaxation strains the crystal by up to 1.6% and shifts atoms by up to 0.12 Å."]}, "run_times": {"relaxation_and_ground_state": ["The learned potential PET-OMat, first guess at the structure, which DFT may not use (18 atoms): 10 s on 4 vCPUs (AMD EPYC).", "r²SCAN single point (18 atoms, 60 k-points, spin-polarised): 2.7 min on 16 vCPUs (Intel Xeon).", "r²SCAN relaxation, 14 runs (spin-polarised): from 29 s (18 atoms, 144 k-points, 8 steps) to 3.2 min (36 atoms, 96 k-points, 8 steps) on 16 vCPUs, summing to 24 min.", "r²SCAN single point, 74 runs: from 17 s to 1.8 min (both of those: 18 atoms, 240 k-points, spin-polarised, light settings) on 16 vCPUs, summing to 71 min.", "r²SCAN single point with band energies (18 atoms, 432 k-points, bands at 282 k-points, spin-polarised): 94 s on 16 vCPUs (Intel Xeon).", "Together these used 27 vCPU-hours."]}}